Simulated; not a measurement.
{"formula": "CsSbPoO6", "space_group": "Imma", "property": "spin–orbit splittings at the band edges", "method": {"name": "r²SCAN with spin–orbit coupling", "program": "dft", "known_error": "In our tests on 11 semiconductors with no atom heavier than tellurium, r²SCAN's split-off energies were typically 5% under the measured ones (in Carrier and Wei, arXiv:cond-mat/0403409), while its gaps are usually too narrow, and its spin splittings have had only one test against measurement (Sakano et al., arXiv:1205.3005)."}, "notes": ["The bands, and so the gap, were made self-consistent with spin–orbit coupling, with no atom moved.", "The crystal has an inversion, which with time reversal keeps every level twofold, so no band's spins are split.", "Coordinates of k are in the reciprocal axes of the conventional cell.", "The remaining notes are on the crystal's structure and ground state.", "Rough estimates, from structures that learned potentials relaxed, put some other structures of this formula higher, and DFT didn't calculate them.", "Nearly all the compounds of Po from which the hull is built are copies of like elements' compounds, so a missing competing phase is likelier than usual.", "Without spin–orbit coupling, the gap in r²SCAN of a compound of Pb, Bi or Po can be far wider than the real one, as it is in PbTe and Bi₂Te₃."], "structure": {"cell": {"a": 7.326, "b": 7.551, "c": 10.5}, "sites": [["Cs", "4e", 0, 0.25, 0.6143], ["Sb", "4c", 0.25, 0.25, 0.25], ["Po", "4a", 0, 0, 0], ["O", "4e", 0, 0.25, 0.3131], ["O", "4e", 0, 0.25, 0.9194], ["O", "16j", 0.2051, 0.0583, 0.1235]], "relaxed_in": "r²SCAN", "starting_structure": "a guess, made by putting other elements into another crystal's structure, with its cell estimated from like compounds, by learned potentials and a fit to DFT's volumes"}, "values": {"r²SCAN_gap_without_the_coupling_eV": 0.33, "r²SCAN_gap_with_the_coupling_eV": 0.36, "valence_top_at": "near k = (0.65, 0, 0)", "conduction_bottom_at": "Γ", "valence_spin_splitting_meV": 0, "valence_spin_splitting_coefficient_α_eV_Å": 0, "conduction_spin_splitting_meV": 0, "conduction_spin_splitting_coefficient_α_eV_Å": 0}, "ground_state": {"method": "r²SCAN", "program": "dft", "energy_above_hull_meV_per_atom": 26, "magnetic_order": "none"}, "notes_on_the_results": {"notes": ["Without the coupling, neither edge is a threefold level that lies clear of the other bands, so no split-off energy is given."]}, "run_times": {"this_property": ["r²SCAN+SOC single point with band energies (18 atoms, 72 k-points, with a search for the band edges over many further k-points): 7.5 min on 16 vCPUs (Intel Xeon)."]}}